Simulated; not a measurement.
{"formula": "C32H24N2O2", "space_group": "C2", "property": "spin–orbit splittings at the band edges", "method": {"name": "r²SCAN with spin–orbit coupling", "program": "dft", "known_error": "In our tests on 11 semiconductors with no atom heavier than tellurium, r²SCAN's split-off energies were typically 5% under the measured ones (in Carrier and Wei, arXiv:cond-mat/0403409), while its gaps are usually too narrow, and its spin splittings have had only one test against measurement (Sakano et al., arXiv:1205.3005)."}, "notes": ["The bands, and so the gap, were made self-consistent with spin–orbit coupling, with no atom moved.", "Coordinates of k are in the reciprocal axes of the conventional cell.", "The remaining notes are on the crystal's structure and ground state.", "In a crystal of molecules, the gap in r²SCAN+rVV10 was typically 35 to 45% narrower than by G₀W₀ in our tests."], "values": {"r²SCAN_gap_without_the_coupling_eV": 2.28, "r²SCAN_gap_with_the_coupling_eV": 2.28, "valence_top_at": "zone-boundary point k = (1, 0, 0)", "conduction_bottom_at": "zone-boundary point k = (1, 0, 0)", "valence_spin_splitting_meV": 0, "valence_spin_splitting_coefficient_α_eV_Å": "under 0.05", "conduction_spin_splitting_meV": 0, "conduction_spin_splitting_coefficient_α_eV_Å": "under 0.05"}, "structure": {"cell": {"a": 20.55, "b": 4.755, "c": 14.272, "beta": 123.76}, "sites": [["C", "4c", 0.0162, 0.011, 0.4629], ["C", "4c", 0.0293, 0.9007, 0.2604], ["C", "4c", 0.0297, 0.1494, 0.6449], ["C", "4c", 0.0701, 0.2805, 0.8191], ["C", "4c", 0.0841, 0.3016, 0.9264], ["C", "4c", 0.0851, 0.359, 0.6747], ["C", "4c", 0.1019, 0.0288, 0.2762], ["C", "4c", 0.1106, 0.4486, 0.7845], ["C", "4c", 0.1285, 0.93, 0.2114], ["C", "4c", 0.1382, 0.5, 0.9983], ["C", "4c", 0.1448, 0.2348, 0.3574], ["C", "4c", 0.1632, 0.6546, 0.8586], ["C", "4c", 0.1763, 0.6775, 0.9642], ["C", "4c", 0.1978, 0.0312, 0.2286], ["C", "4c", 0.2138, 0.3381, 0.3739], ["C", "4c", 0.2407, 0.2357, 0.31], ["H", "4c", 0.0055, 0.7982, 0.8218], ["H", "4c", 0.0454, 0.7414, 0.3246], ["H", "4c", 0.0545, 0.1677, 0.953], ["H", "4c", 0.1025, 0.4421, 0.6213], ["H", "4c", 0.0949, 0.7694, 0.1483], ["H", "4c", 0.1249, 0.3131, 0.4088], ["H", "4c", 0.152, 0.5175, 0.0832], ["H", "4c", 0.1931, 0.7927, 0.8337], ["H", "4c", 0.2174, 0.8334, 0.0222], ["H", "4c", 0.205, 0.816, 0.6751], ["H", "4c", 0.2183, 0.9511, 0.1782], ["H", "4c", 0.2469, 0.4978, 0.4373], ["O", "4c", 0.0758, 0.8728, 0.4968], ["N", "4c", 0.0204, 0.1052, 0.7327]], "relaxed_in": "r²SCAN+rVV10", "starting_structure": "a measured one from the Crystallography Open Database"}, "ground_state": {"method": "r²SCAN+rVV10", "program": "dft", "energy_above_hull_meV_per_atom": 196, "magnetic_order": "none"}, "notes_on_the_results": {"notes": ["Without the coupling, neither edge is a threefold level that lies clear of the other bands, so no split-off energy is given.", "Spins at the valence edge: the band's two branches lie within 1 meV of each other. Near the zone-boundary point k = (1, 0, 0) they have no splitting that is linear in k, or one with a coefficient under 0.05 eV Å.", "Spins at the conduction edge: the band's two branches lie within 1 meV of each other. Near the zone-boundary point k = (1, 0, 0) they have no splitting that is linear in k, or one with a coefficient under 0.05 eV Å.", "The remaining notes are on the crystal's structure and ground state.", "Its volume ends 6% smaller than in the measured structure from which it began. The calculation leaves out thermal and zero-point expansion."]}, "run_times": {"this_property": ["r²SCAN single point, 2 runs (60 atoms): 7 s (24 k-points) and 25 s (81 k-points) on 16 vCPUs (AMD EPYC).", "r²SCAN single point with band energies, 2 runs (60 atoms, 24 k-points): 14 s (bands at 12 k-points) and 21 s (bands at 35 k-points) on 16 vCPUs (AMD EPYC).", "r²SCAN+SOC single point with band energies (60 atoms, 24 k-points, with a search for the band edges over many further k-points): 96 s on 16 vCPUs (AMD EPYC).", "Together these used 43 vCPU-minutes."]}}